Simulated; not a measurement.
{"formula": "Hf3PdC", "space_group": "Cmcm", "property": "optical response and colour of a metal", "method": {"name": "r²SCAN", "program": "dft", "known_error": "In our tests on 21 metals, its reflectance near 633 nm missed the measured one by 4 percentage points in the median, but by 19 to 28 in copper, TiN and AuAl₂, and in an earlier test by 38 in VN."}, "notes": ["The spectrum is that of independent particles, without local fields or spin–orbit coupling. The free electrons' damping isn't calculated, but taken as 0.1 eV. The transitions between bands are smeared by 0.1 eV, and their lifetimes, which would smooth peaks and dips, are left out.", "A reflectance is a flat surface's at normal incidence, and the colour is that of its mirror reflection in daylight. They and ε are means over polarisations. The film is free-standing and has that mean ε, and the sunlight is AM1.5G. The sphere is far smaller than the wavelength, and a value for a range is a mean over photon energy.", "The lowest plasmon is taken as the first energy at which ε₁ rises through zero with an ε₂ under 2, or under 5 if that zero is sharp. The strongest peak of energy loss can lie far higher. Over 8 eV ε₁ often grazes zero, so the plasmon can be many eV wide, and another zero could have counted. Its energy hasn't been tested against measurement."], "values": {"unscreened_plasma_energy_of_free_electrons_eV": 2.72, "least_unscreened_plasma_energy_over_polarisations_eV": 1.83, "polarisation_of_plasmon_and_onset": "along a", "lowest_plasmon_eV": 15.65, "interband_onset_eV": null, "reflectance_percent": {"450 nm": 44, "550 nm": 53, "633 nm": 56, "650 nm": 56}, "permittivity_at_633_nm": {"ε1": -2.6, "ε2": 19}, "interband_ε2": {"0.5 eV": 64, "0.75 eV": 46, "1 eV": 33, "1.25 eV": 32, "1.5 eV": 27, "2 eV": 18, "3 eV": 8.0, "5 eV": 8.6}, "plasmonic_quality_−ε1/ε2_at_633_nm": 0.14, "colour_CIELAB": {"L*": 78, "a*": 0, "b*": 10, "C*": 10}, "sunlight_absorbed_by_an_opaque_piece_percent": 44, "daylight_through_a_10_nm_film_percent": 30, "width_of_hyperbolic_range_eV": 0.0, "absorption_of_a_small_sphere_in_water_um2_per_um3": {"400 to 700 nm": 21, "700 to 1350 nm": 4.8}, "mean_interband_ε2_from_800_to_2500_nm": 39}, "structure": {"cell": {"a": 3.295, "b": 11.613, "c": 8.883}, "sites": [["Hf", "4c", 0, 0.0559, 0.25], ["Hf", "8f", 0, 0.3732, 0.0589], ["Pd", "4c", 0, 0.7482, 0.25], ["C", "4a", 0, 0, 0]], "relaxed_in": "r²SCAN", "starting_structure": "a calculated one from the Open Quantum Materials Database"}, "ground_state": {"method": "r²SCAN", "program": "dft", "energy_above_hull_meV_per_atom": 0, "magnetic_order": "none"}, "notes_on_the_results": {"notes": ["The free electrons' plasma energy is 2.72 eV (3.5 along a, 1.8 along b and 2.5 along c). The plasmon is given for light polarised along a, where the crystal conducts best. That polarisation's ε₁ first rises through zero at 2.80 eV, but with an ε₂ of 9.5 that is too damped to count as a plasmon. The lowest zero that is sharp, or has little loss, is the plasmon at 15.65 eV.", "For light polarised along a, the ε₂ of the transitions between bands is already over 1 at 0.3 eV, the lowest energy that is looked at, so no onset is given. A clear window, in which it stays under 1 just above the plasmon, is looked for only where the plasmon lies under 5 eV.", "At 633 nm, by axis, ε is −5.7 + 18i along a, 0.67 + 19i along b and −2.6 + 19i along c. Depending on the polarisation, it reflects 59% along a, 52% along b and 55% along c, a contrast of 7 points.", "Between 0.5 and 5 eV, a small sphere of it in water absorbs with its most prominent peak at 2.82 eV, where its cross-section for each volume is 32 μm² per μm³ and ε is −0.95 + 7.5i for the polarisation that absorbs most. By 5 eV that cross-section has risen further, to 42. The sphere's plasmon needs ε₁ near −3.5 and a small ε₂.", "From 0.3 eV, the lowest energy that is looked at, to 1.83 eV, ε₁ is negative for one polarisation and positive for another, and that is the widest of several such stretches. But to count as hyperbolic it has to be larger in size than ε₂ in both, and no such range is 0.05 eV wide. Within that stretch it comes nearest at 0.80 eV, where ε is −28 + 53i along a, 18 + 34i along b and 6.7 + 44i along c."]}, "run_times": {"this_property": ["r²SCAN single point with independent-particle optics (10 atoms, 432 k-points, 216-point k-mesh for the optics, 193 bands, k·p interpolation between the k-points): 3.4 min on 4 vCPUs (AMD EPYC)."]}}